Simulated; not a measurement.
{"formula": "Ba3GeS5", "space_group": "Pnma", "property": "relaxed structure and ground state", "method": {"name": "B3LYP", "program": "dft", "in_general": "The crystal is relaxed with density functional theory in a plane-wave PAW code, using B3LYP, a hybrid functional that was fitted to molecules, with a fifth of exact exchange, with spin. DFT starts from a learned potential's guess (PET-MAD or PET-OMat) where that lies near the starting structure, and from the starting structure too where the guess goes far. A few collinear magnetic orders are tried wherever a moment survives, and the relaxation keeps the starting symmetry unless such an order lowers it. All this is at 0 K, for perfectly ordered crystals, without zero-point energy, spin–orbit coupling, a Hubbard U or long-range dispersion forces. Here r²SCAN relaxes each crystal first and searches its magnetic orders. B3LYP then relaxes it again on a coarser k-mesh, and its energy is corrected to the usual mesh by the change that r²SCAN shows between the two. In HSE06, where we tested it, that leaves an error of about 2 meV per atom in an insulator, and up to 20 in a metal. Where both functionals give a crystal no moments and a gap of over 0.15 eV, and r²SCAN shows that the coarser mesh displaces its structure, that is corrected in the same way."}, "structure": {"cell": {"a": 12.387, "b": 9.655, "c": 8.915}, "sites": [["Ba", "4c", 0.0164, 0.25, 0.1188], ["Ba", "8d", 0.1863, 0.0182, 0.5805], ["Ge", "4c", 0.404, 0.25, 0.8025], ["S", "4c", 0.2265, 0.25, 0.85], ["S", "4c", 0.2671, 0.25, 0.3165], ["S", "4c", 0.5001, 0.25, 0.0116], ["S", "8d", 0.0551, 0.563, 0.1728]], "relaxed_in": "B3LYP", "starting_structure": "a measured one from the Crystallography Open Database", "before_relaxation": {"space_group": "Pnma", "cell": {"a": 12.053, "b": 9.55, "c": 8.598}, "sites": [["Ba", "4c", 0.0215, 0.25, 0.1114], ["Ba", "8d", 0.1808, 0.0182, 0.5771], ["Ge", "4c", 0.4008, 0.25, 0.805], ["S", "4c", 0.2196, 0.25, 0.851], ["S", "4c", 0.2664, 0.25, 0.3186], ["S", "4c", 0.4972, 0.25, 0.0214], ["S", "8d", 0.0571, 0.5592, 0.1806]]}}, "values": {"volume_Å3_per_atom": 29.62, "density_g_per_cm3": 4.02, "formation_energy_eV_per_atom": -1.827, "band_gap_eV": 3.48, "least_direct_gap_eV": 3.56, "magnetic_order": "none"}, "measured": ["Measured at an unlisted temperature: a = 12.053 Å, b = 9.550 Å and c = 8.598 Å (Pan et al., Journal of Solid State Chemistry, 2014; COD 1562237). The relaxed volume is 7.7% larger. In the measured cell, the relaxed fractional coordinates put every atom within 0.10 Å of its measured place."], "notes_on_the_results": {"notes": ["Relaxed Ba₃GeS₅: space group Pnma, 36 atoms in the primitive cell, 29.62 Å³ per atom, 4.02 g/cm³", "Neighbours: Ba1 has 8 S at 3.10 to 3.57 Å [distorted BaS₈ triangular dodecahedron]. Ba2 has 9 S at 3.32 to 4.06 Å and 2 Ge at 3.75 and 4.03 Å. Ge has 4 S (2 at 2.20, 1 at 2.21 and 1 at 2.24 Å) [GeS₄ tetrahedron]. S1 and S3 have 1 Ge at 2.21 to 2.24 Å and 5 Ba at 3.30 to 3.54 Å. S2 has 6 Ba at 3.14 to 3.57 Å. S4 has 1 Ge at 2.20 Å and 5 Ba (3 at 3.10 to 3.34 and 2 at 3.74 to 4.06 Å).", "Formation energy: −1.827 eV per atom, from bcc Ba (space group Im-3m), Ge (space group Fd-3m) and orthorhombic S₈ (space group Fddd).", "Magnetism: no moments.", "r²SCAN had relaxed the crystal to 27.99 Å³ per atom.", "Band gap (B3LYP): 3.48 eV, indirect, from Γ to the zone-boundary point k = (0, 0, 0.5). The least direct gap is 3.56 eV, at a point near k = (0, 0, 0.42). On this structure r²SCAN's gap is 2.51 eV, and its least direct gap is 2.60 eV. Here k is in the reciprocal axes of the conventional cell."]}, "run_times": {"this_calculation": ["The learned potential PET-MAD, first guess at the structure, which DFT may not use (36 atoms): 13 s on 4 vCPUs (AMD EPYC).", "r²SCAN single point, 3 runs (36 atoms): from 21 s (8 k-points) to 1.8 min (54 k-points) on 4 vCPUs, summing to 2.9 min.", "r²SCAN single point (36 atoms, 36 k-points): 13 s on 16 vCPUs (AMD EPYC).", "r²SCAN relaxation (36 atoms, 12 k-points, 5 steps): 45 s on 4 vCPUs (Intel Xeon 6975P-C).", "B3LYP relaxation (36 atoms, 8 k-points, 7 steps): 1.8 min on 32 vCPUs (AMD EPYC).", "r²SCAN single point with band energies, 3 runs (36 atoms, 12 k-points): from 19 s (bands at 8 k-points) to 28 s (bands at 48 k-points) on 16 vCPUs (AMD EPYC), summing to 72 s.", "B3LYP single point with band energies (36 atoms, 4 k-points, bands at 2 k-points): 44 s on 32 vCPUs (Intel Xeon).", "Together these used 2.0 vCPU-hours."]}}